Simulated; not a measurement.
{"material": "amorphous SiO₂/largely crystalline HfO₂ with an oxide layer of 75% Nb and 25% B", "family": "dipole layers between amorphous silica and largely crystalline hafnia", "design": {"dopant": "Nb", "codopant": "B", "share": 25}, "added_cations_1e14_per_cm2": {"B": 1.81, "Nb": 5.44}, "method": "Learned potentials made this structure. NEP89 quenched the two films, and PET-MAD relaxed them, and then, with every mass set to 25 u, melted the middle of the stack at 5000 K, held it at 3200 K for 4.5 ps, cooled it to 1400 K in 9 ps and then to 100 K, and relaxed it. r²SCAN at 500 eV (PAW, Γ point, dipole correction) then relaxed it for up to 12 steps, towards 0.12 eV/Å. Atoms tagged 0 stayed where the potentials put them, and those tagged 2 moved as one body. The undoped stacks' and crystalline oxides' values were calculated beforehand in the DFT code, with the same PAW files. A threshold shift is the vacuum step of a blank, which is the same stack with a layer of HfO₂, less this stack's.", "check_against_measurements": "This method missed its check: for six elements, differences between mean shifts were 0.32 V off, where 0.25 was allowed and predicting no change gives 0.44. That supports a large change's direction, and not its size. The other quantities are unchecked. No measured shift was compared for B. No measured shift was compared for Nb.", "limits": "There is no silicon channel, gate metal or fixed charge, and the layer was put at the interface by hand. The potentials have no explicit long-range electrostatics. PET-MAD's energies favour large dipoles more than r²SCAN's do, so it probably exaggerates differences between layers. The slab's free faces can set its gap. The melt's height is fixed by an assumed volume for each oxide, which the added thickness mostly repeats.", "note": "This is one small glass. Its step scatters from glass to glass by 0.6 to 1.2 V, depending on the layer, so only the mean of many is a prediction. A state's shares are as the DFT code divides it among the atoms, and another division would give other shares.", "zero_of_the_shifts": "The blank only adds HfO₂ to HfO₂, which should shift nothing, yet its vacuum step lies 0.26 ± 0.05 V from that of the stack with no layer, for an unknown cause. So the zero of these shifts is unsure by about that much, and those from the blank were mostly more negative than the measured ones. This layer's mean shift is negative from the blank and positive from the stack with no layer, so the calculation doesn't show which way it moves a threshold.", "threshold_shift_of_all_cells_V": {"mean": -0.247, "standard_error": 0.063, "cells": 122, "mean_from_the_stack_with_no_layer": 0.011}, "r2SCAN": {"vacuum_step_hafnia_less_silica_eV": -1.365, "slab_gap_eV": 3.299, "highest_filled_state_shares": {"O": 0.94, "Si": 0.0, "Hf": 0.06, "B": 0.0, "Nb": 0.0}, "lowest_empty_state_shares": {"O": 0.33, "Si": 0.01, "Hf": 0.01, "B": 0.01, "Nb": 0.65}, "threshold_shift_V": 0.569, "largest_force_left_eV_per_angstrom": 1.654, "dopants": {"B": {"effective_coordination_number": 2.98, "oxygen_bond_angstrom": 1.384, "share_of_its_oxygens_on_Si": 0.33, "share_of_its_oxygens_on_Hf": 0.33}, "Nb": {"effective_coordination_number": 4.72, "oxygen_bond_angstrom": 1.91, "share_of_its_oxygens_on_Si": 0.27, "share_of_its_oxygens_on_Hf": 0.36}}, "Si_O_Si_bridges": 45, "oxygens_on_one_Si": 7, "O_O_bonds": 0}, "structure_from_the_learned_potentials": {"cell_angstrom": [10.5, 10.5, 30.0], "elements": "O Si O O Si O O O Si O O O Si Si O O Si O O Si Si Si O O O O O O O Si Si O O Si O Si Si O Si O O O O O O O Si O O Si O Si O Si O Si O O O Si O O O Si O O Si Si O O O O O O Hf O O Hf O Hf O Hf O O Hf O O O O O O Hf O O Hf Hf O O Hf O Hf O O O O O O Hf Hf Hf O Hf O Hf Hf O Hf O O O O Hf O O O Hf Hf O O Hf O O O Hf O O Hf O O O Hf O O O O O O O B O O O Nb O Nb O O O O Nb O B O O O O O Nb Nb Nb", "tags": "11101001111001111000000001101101110011010000100011111010011010010000101122212222121121212211212111112211211111222112112211221221122212111222122111111111111111111111111111", "positions_angstrom": [[10.38, 8.51, 12.703], [9.478, 9.757, 12.257], [5.986, 6.2, 9.356], [5.727, 4.44, 7.569], [2.678, 8.16, 11.012], [9.86, 3.636, 6.169], [4.069, 10.345, 7.908], [7.578, 7.875, 10.768], [0.653, 1.867, 13.2], [7.035, 3.954, 10.057], [5.876, 7.85, 12.999], [3.89, 1.062, 5.565], [5.192, 7.603, 6.353], [5.919, 0.918, 11.136], [1.154, 4.743, 10.283], [3.321, 5.633, 9.19], [1.746, 5.947, 9.393], [2.062, 2.992, 5.918], [9.553, 6.292, 6.327], [6.739, 4.906, 8.726], [4.602, 10.347, 6.362], [10.162, 10.208, 6.795], [0.714, 2.523, 8.105], [4.682, 3.587, 5.481], [3.867, 2.398, 7.824], [7.994, 9.46, 12.862], [2.127, 1.0, 12.441], [0.279, 1.008, 5.998], [9.105, 2.446, 9.726], [8.498, 8.662, 9.649], [3.622, 2.554, 6.204], [1.557, 7.3, 10.263], [4.794, 1.438, 12.157], [6.844, 8.688, 11.99], [6.201, 0.14, 6.53], [4.479, 6.776, 9.197], [0.89, 7.355, 13.124], [0.677, 1.186, 10.408], [4.22, 1.172, 8.85], [3.171, 1.499, 10.004], [7.399, 4.626, 5.593], [4.439, 8.884, 5.655], [8.222, 4.952, 8.04], [5.248, 6.187, 5.558], [5.642, 1.245, 9.567], [1.017, 6.368, 8.034], [5.783, 4.693, 5.976], [9.318, 7.638, 8.663], [2.829, 5.007, 12.491], [1.341, 4.684, 11.907], [2.428, 9.668, 10.6], [2.108, 0.698, 10.849], [10.117, 0.641, 12.799], [8.778, 4.847, 6.493], [5.948, 9.823, 11.286], [7.301, 9.563, 7.032], [8.658, 9.953, 6.254], [0.942, 3.174, 12.256], [2.371, 7.919, 12.583], [10.303, 7.266, 7.418], [7.32, 1.628, 11.44], [10.142, 0.188, 8.349], [4.367, 7.405, 7.723], [8.052, 2.958, 10.87], [7.586, 9.566, 8.635], [0.325, 8.695, 6.764], [10.347, 1.604, 9.116], [0.586, 2.57, 6.49], [10.002, 2.743, 14.177], [6.732, 8.081, 6.63], [9.36, 9.658, 10.624], [4.148, 7.744, 10.458], [8.777, 9.376, 22.505], [5.278, 6.653, 22.704], [1.778, 8.127, 24.09], [7.01, 7.992, 20.67], [3.52, 1.731, 24.514], [0.024, 0.291, 22.984], [5.271, 4.124, 22.507], [0.024, 5.54, 22.99], [7.017, 5.309, 20.858], [5.28, 8.126, 24.094], [3.51, 5.273, 20.904], [3.365, 6.494, 17.203], [7.026, 0.289, 22.991], [3.54, 8.056, 20.265], [7.024, 1.729, 24.519], [6.721, 2.824, 20.193], [0.028, 9.422, 24.457], [1.776, 6.652, 22.702], [2.12, 4.481, 15.352], [8.617, 3.88, 20.453], [1.774, 1.403, 22.698], [0.834, 7.608, 17.614], [8.772, 2.876, 24.095], [1.886, 9.072, 20.437], [3.467, 0.094, 20.88], [1.43, 2.231, 19.616], [7.001, 1.248, 18.977], [5.698, 7.691, 18.481], [1.772, 2.875, 24.091], [7.031, 9.422, 24.467], [4.912, 2.035, 17.815], [8.608, 10.427, 18.728], [3.527, 6.983, 24.514], [3.739, 2.852, 20.21], [10.009, 4.241, 16.582], [5.178, 4.202, 20.388], [0.017, 0.939, 18.912], [0.958, 2.841, 16.122], [0.024, 1.728, 24.515], [3.526, 5.54, 22.989], [8.777, 6.653, 22.703], [3.367, 1.215, 19.129], [1.909, 4.06, 20.338], [8.774, 1.406, 22.701], [0.009, 6.374, 19.051], [10.478, 4.975, 20.842], [3.53, 9.425, 24.465], [0.029, 6.98, 24.518], [9.167, 2.231, 19.664], [8.729, 9.183, 20.358], [5.283, 9.374, 22.509], [5.276, 1.402, 22.705], [5.496, 5.136, 18.638], [8.779, 8.126, 24.091], [7.025, 5.538, 22.992], [5.274, 0.051, 19.036], [0.347, 7.765, 20.436], [3.525, 0.289, 22.988], [7.015, 4.171, 24.468], [1.782, 9.374, 22.504], [1.844, 10.282, 18.803], [5.272, 2.877, 24.093], [7.139, 0.077, 20.811], [10.469, 10.372, 20.792], [5.253, 9.027, 20.324], [8.766, 4.126, 22.51], [7.029, 6.979, 24.519], [1.772, 4.124, 22.508], [7.221, 6.575, 19.192], [0.017, 4.171, 24.464], [3.521, 4.174, 24.465], [7.567, 2.72, 17.419], [8.83, 7.686, 18.908], [4.274, 10.028, 13.793], [8.648, 3.553, 12.295], [0.871, 7.244, 14.728], [8.867, 3.401, 13.667], [1.491, 5.072, 18.741], [4.326, 1.415, 15.558], [0.02, 1.438, 17.022], [3.55, 4.805, 14.321], [4.243, 3.182, 13.786], [4.61, 8.284, 14.403], [1.724, 1.799, 14.51], [5.609, 7.906, 15.86], [3.476, 6.801, 14.502], [8.026, 3.918, 14.626], [8.165, 4.209, 16.552], [2.721, 2.226, 17.138], [4.052, 1.962, 16.768], [8.783, 5.092, 18.864], [0.444, 5.903, 12.543], [2.981, 8.958, 15.86], [7.271, 5.87, 16.958], [5.012, 5.054, 15.611], [2.028, 7.487, 16.227], [5.197, 6.293, 17.086], [3.718, 1.343, 13.738]]}, "structure_after_r2SCAN": {"cell_angstrom": [10.5, 10.5, 30.0], "elements": "O Si O O Si O O O Si O O O Si Si O O Si O O Si Si Si O O O O O O O Si Si O O Si O Si Si O Si O O O O O O O Si O O Si O Si O Si O Si O O O Si O O O Si O O Si Si O O O O O O Hf O O Hf O Hf O Hf O O Hf O O O O O O Hf O O Hf Hf O O Hf O Hf O O O O O O Hf Hf Hf O Hf O Hf Hf O Hf O O O O Hf O O O Hf Hf O O Hf O O O Hf O O Hf O O O Hf O O O O O O O B O O O Nb O Nb O O O O Nb O B O O O O O Nb Nb Nb", "tags": "11101001111001111000000001101101110011010000100011111010011010010000101122212222121121212211212111112211211111222112112211221221122212111222122111111111111111111111111111", "positions_angstrom": [[10.34, 8.364, 12.639], [9.541, 9.691, 12.253], [5.99, 6.207, 9.353], [5.727, 4.44, 7.569], [2.645, 8.164, 10.98], [9.86, 3.636, 6.169], [4.069, 10.345, 7.908], [7.658, 7.821, 10.772], [0.748, 1.798, 13.283], [7.023, 3.948, 10.045], [5.944, 7.82, 12.99], [3.89, 1.062, 5.565], [5.192, 7.603, 6.353], [5.974, 0.839, 11.086], [1.189, 4.668, 10.279], [3.326, 5.625, 9.175], [1.741, 5.894, 9.383], [2.062, 2.992, 5.918], [9.553, 6.292, 6.327], [6.739, 4.906, 8.726], [4.602, 10.347, 6.362], [10.162, 10.208, 6.795], [0.714, 2.523, 8.105], [4.682, 3.587, 5.481], [3.867, 2.398, 7.824], [8.043, 9.446, 12.863], [2.188, 0.909, 12.464], [0.279, 1.008, 5.998], [9.085, 2.434, 9.68], [8.514, 8.664, 9.647], [3.622, 2.554, 6.204], [1.558, 7.221, 10.284], [4.826, 1.198, 12.146], [6.923, 8.644, 11.983], [6.201, 0.14, 6.53], [4.479, 6.776, 9.197], [0.922, 7.298, 13.085], [0.69, 1.242, 10.421], [4.22, 1.172, 8.85], [3.194, 1.474, 10.031], [7.399, 4.626, 5.593], [4.439, 8.884, 5.655], [8.222, 4.952, 8.04], [5.248, 6.187, 5.558], [5.656, 1.225, 9.544], [1.017, 6.368, 8.034], [5.783, 4.693, 5.976], [9.318, 7.638, 8.663], [2.89, 5.059, 12.411], [1.4, 4.625, 11.902], [2.303, 9.642, 10.502], [2.102, 0.68, 10.855], [10.279, 0.498, 12.821], [8.778, 4.847, 6.493], [6.068, 9.75, 11.194], [7.301, 9.563, 7.032], [8.658, 9.953, 6.254], [1.113, 3.124, 12.356], [2.375, 7.936, 12.556], [10.303, 7.266, 7.418], [7.322, 1.625, 11.421], [10.142, 0.188, 8.349], [4.367, 7.405, 7.723], [8.054, 2.949, 10.834], [7.586, 9.566, 8.635], [0.325, 8.695, 6.764], [10.347, 1.604, 9.116], [0.586, 2.57, 6.49], [9.974, 2.549, 14.09], [6.732, 8.081, 6.63], [9.38, 9.661, 10.617], [4.127, 7.771, 10.433], [8.924, 8.651, 22.321], [5.424, 5.928, 22.52], [1.925, 7.402, 23.906], [7.151, 7.362, 20.558], [3.666, 1.006, 24.329], [0.171, -0.434, 22.799], [5.418, 3.398, 22.323], [0.171, 4.814, 22.806], [7.152, 4.646, 20.69], [5.426, 7.401, 23.91], [3.617, 4.573, 20.692], [3.552, 6.128, 17.124], [7.172, -0.436, 22.807], [3.775, 7.396, 20.076], [7.17, 1.004, 24.335], [6.88, 2.204, 19.987], [0.174, 8.697, 24.273], [1.922, 5.927, 22.518], [2.335, 4.338, 15.396], [8.769, 3.198, 20.272], [1.921, 0.678, 22.514], [0.965, 6.916, 17.429], [8.918, 2.15, 23.91], [2.076, 8.349, 20.226], [3.674, -0.606, 20.702], [1.597, 1.445, 19.636], [7.146, 0.725, 18.687], [5.961, 7.227, 18.361], [1.919, 2.15, 23.907], [7.178, 8.697, 24.283], [5.311, 1.559, 17.791], [8.749, 9.824, 18.478], [3.674, 6.258, 24.329], [3.908, 2.162, 20.07], [10.18, 4.031, 16.469], [5.317, 3.565, 20.165], [0.197, 0.296, 18.706], [1.351, 2.774, 16.488], [0.171, 1.003, 24.331], [3.672, 4.814, 22.804], [8.923, 5.928, 22.519], [3.585, 0.518, 18.976], [2.056, 3.295, 20.164], [8.921, 0.681, 22.517], [0.208, 5.61, 18.761], [10.659, 4.216, 20.607], [3.676, 8.7, 24.281], [0.176, 6.255, 24.334], [9.328, 1.523, 19.555], [8.774, 8.655, 20.168], [5.43, 8.648, 22.324], [5.422, 0.677, 22.521], [5.598, 4.664, 18.478], [8.925, 7.401, 23.907], [7.171, 4.813, 22.808], [5.425, -0.557, 18.794], [0.971, 6.744, 20.128], [3.671, -0.436, 22.804], [7.162, 3.446, 24.284], [1.928, 8.649, 22.32], [2.019, 9.624, 18.609], [5.418, 2.152, 23.909], [7.232, -0.54, 20.604], [10.616, 9.549, 20.56], [5.422, 8.433, 20.135], [8.913, 3.4, 22.326], [7.176, 6.254, 24.335], [1.919, 3.399, 22.324], [7.405, 5.962, 19.096], [0.164, 3.446, 24.28], [3.667, 3.449, 24.281], [7.821, 2.208, 17.214], [9.113, 6.999, 18.962], [4.276, 9.935, 13.971], [8.721, 3.527, 12.212], [0.955, 7.19, 14.687], [8.918, 3.262, 13.572], [1.511, 3.975, 18.299], [4.713, 1.588, 15.417], [0.303, 1.237, 17.005], [3.635, 4.713, 14.182], [4.224, 3.124, 13.484], [4.724, 8.177, 14.445], [1.849, 1.757, 14.593], [5.76, 7.662, 15.829], [3.559, 6.707, 14.411], [8.073, 3.761, 14.547], [8.353, 3.806, 16.461], [3.099, 1.774, 17.235], [4.43, 1.695, 16.774], [8.869, 4.425, 18.695], [0.495, 5.825, 12.546], [3.142, 8.693, 15.979], [7.423, 5.432, 16.888], [5.211, 4.93, 15.317], [2.22, 7.16, 16.093], [5.371, 5.947, 16.96], [3.792, 1.269, 13.729]]}, "run_times": ["melt and quench of 2 cells with the learned potential PET-MAD, 64 runs (170 atoms): 2,084 to 5,626 s each on 4 vCPUs (AMD EPYC, Intel Xeon).", "r²SCAN relaxation, 126 runs (170 atoms): 123 to 1,141 s each on 16 vCPUs (AMD EPYC, Intel Xeon).", "HSE06 single point, 4 runs (170 atoms): 560 to 1,243 s each on 16 vCPUs (Intel Xeon)."]}